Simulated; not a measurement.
{"series": "Added O atoms in amorphous In–Zn oxide (In:Zn = 1:3)", "what_changes": "the site", "about": "These values are gathered from the members' own records, and the series may have further members that aren't given here. A pair of members is compared in the methods that have both. The methods disagree on it if two put it in opposite orders, each by more than any stated margin, and it's otherwise too close to tell if one is within that margin. Signs are counted likewise. A percentage is null where the mean size is within the margin. Agreement between methods doesn't show that they're right.", "quantities": [{"quantity": "the barrier of the lowest hop found at charge −2 (the spare oxide ion moves on), in eV", "methods_and_checks": ["Plane-wave PAW DFT in our DFT code, in periodic amorphous cells of about 72 metal atoms that a learned potential quenched and r²SCAN relaxed. r²SCAN found the structures, and the hybrids are single points there. DD-PBE0 has 1/ε∞ of exact exchange, and HISS is a double range-separated hybrid. Each site is an O that was chosen at random, apart from its cell's others. \"HSE06, relaxed\" is no single point, but has each structure converged again in HSE06. At each charge DFT relaxed starting structures about the site. Where a first round of those gave a form of the wanted sort, with an even number of electrons, a learned potential proposed more. The lowest form of that sort was taken, which needn't be the lowest in the cell. Where hops were searched, it then settled, step by step, into any lower minimum that it reaches with its charge kept, either over less than 0.2 eV or, if that minimum is no hop away, by a way no higher than its lowest hop. The film wasn't annealed about it. At −2 the added O is an oxide ion like the rest, and is taken to be the one that is left over when all O are matched to the perfect film's sites by the least movement. At 0 two O are bonded, as a peroxide. The first starts lay within about 3.5 Å of the chosen O, and were followed wherever they relaxed to. The charge −1, which has one hole within 4.2 Å of the added O, was searched from their forms. A single hole counts as trapped if two atoms have at least 0.45 of its spin in r²SCAN, by Hirshfeld's moments. r²SCAN tends to spread a hole, and to distort the film too little about it. It may find none where a hybrid would, and the hybrids' single points may bind one too weakly. That, or a missed form, would make the correlation energy U too low. So a hole was also relaxed in HSE06 directly, with the metals pushed back from one O near the defect, and the spin set there. It began from r²SCAN's lowest minimum, or from the form with no hole, and r²SCAN's starts may include its result. In \"HSE06, relaxed\", levels and comparisons between sites take the lower of the two forms, unless that hole went over 4.2 Å away. Where it's over 0.1 eV the lower, those comparisons leave out the other methods' values that involve this charge, as a film's means always do. They leave out those values in every method where HSE06's hole didn't stay at the defect, and r²SCAN's lies over 0.2 eV above one that spread or went elsewhere. A hop moves the defect by over 1.5 Å, or changes which anions are bonded to each other. It keeps its charge all the way, and in r²SCAN has a barrier back of at least 0.15 eV. Ways on which the charge leaves for a band weren't aimed at, and don't count. An oxide ion often moves by pushing on the next, so any O within 3 Å of it may make that move. But where the spare's own place moves no more than 1.5 Å, it's called a rearrangement, and isn't ranked among the ion's hops. A peroxide's paths were searched without spin, so a lower one on which its two holes part would be missed. A hop's barrier is r²SCAN's highest saddle over the start, with no zero-point energy or correction for images. Where it has several, those within 0.1 eV of that one were tested too, and some lower ones, as where its prefactor is large. So was every saddle at which a peroxide's bond is over 1.6 Å long, or shared with a third O, as the hybrids raise those. Its rate adds the waiting time over any of them that lengthens the wait by a quarter or more in some method. An untested one may still be the slowest. A rate is along that one way, and counts no time in any minimum but the start. A hop's end may fall further. A single hop may be undone, so these aren't the activation energies of diffusion. A hop is a site's lowest of its sort in r²SCAN, even where the defect would sooner ionise. A site has no value where none of that sort was converged, and may have none where its search suggests a lower one, so those that have one needn't be typical. Nor has it one in a method in which the hop is shallow, with a filled level at its start or a counted saddle over the conduction edge or within 0.3 eV of it. Of a site's hops that end with the same sort of bonds among anions, only the lowest counts, and none does where a lower way was left unjoined. At 14 sites of seven such defects in two compositions, r²SCAN's search was repeated with about twice the starts and paths. Two, of F and Cl in an O's place, found lower starts and hadn't ended. Of the others' 14 lowest barriers, eight stayed within 0.05 eV, and six fell, by 3 to 23%, so a lower hop is often missed. Converged again in cells four times as large, in r²SCAN at the lower cutoff, 13 barriers moved by 0.06 eV (root mean square; 4% of their mean), and one of them by about 20%. Another, which moves 26 atoms, didn't converge there. At the same structures, 94 r²SCAN barriers, none of them O₂'s, differed in VASP by 0.05 eV (root mean square; 4% of their mean), and the oxide ion's by 9%. Against the RPA at the same structures, 131 barriers of F, Cl, N₂ and the oxide ion differed by 8% in r²SCAN, 4% in HSE06, 5% in DD-PBE0 and 14% in HISS (root mean squares, over their mean of 1.3 eV). But 31 of a peroxide were on average 5% under the RPA's in r²SCAN, and 28% over it in HSE06, 33% in DD-PBE0 and 55% in HISS. These defects' prefactors weren't tested, and nor was the harmonic approximation. We know of no measured barrier or rate that is surely this defect's, so these values are unchecked."], "members": [{"member": "cell 1, site 129", "note": "Its own metals are In2Zn2. With electrons at the conduction edge, in some method it may sooner change its charge.", "HSE06": 0.87, "DD-PBE0": 0.88, "HISS": 1.09, "HSE06, relaxed": 0.86}, {"member": "cell 1, site 89", "note": "Its own metals are Zn4. With electrons at the conduction edge, in some method it may sooner change its charge.", "r²SCAN": 0.88, "HSE06": 0.94, "DD-PBE0": 0.95, "HISS": 1.06, "HSE06, relaxed": 0.95}, {"member": "cell 2, site 130", "note": "Its own metals are InZn3. With electrons at the conduction edge, in some method it may sooner change its charge.", "r²SCAN": 0.63, "HSE06": 0.63, "DD-PBE0": 0.64, "HISS": 0.67, "HSE06, relaxed": 0.63}, {"member": "cell 2, site 141", "note": "Its own metals are InZn3. With electrons at the conduction edge, in some method it may sooner change its charge.", "r²SCAN": 0.5, "HSE06": 0.47, "DD-PBE0": 0.47, "HISS": 0.4, "HSE06, relaxed": 0.47}, {"member": "cell 3, site 134", "note": "Its own metals are Zn4. It starts from a lower form than the first search's, into which it settled.", "r²SCAN": 0.55, "HSE06": 0.42, "DD-PBE0": 0.42, "HISS": 0.25, "HSE06, relaxed": 0.41}, {"member": "cell 3, site 77", "note": "Its own metals are Zn4.", "r²SCAN": 0.54, "HSE06": 0.5, "DD-PBE0": 0.5, "HISS": 0.43, "HSE06, relaxed": 0.49}, {"member": "cell 4, site 100", "note": "Its own metals are InZn2. It starts from a lower form than the first search's, into which it settled.", "HSE06": 0.38, "DD-PBE0": 0.38, "HISS": 0.32, "HSE06, relaxed": 0.38}, {"member": "cell 4, site 120", "note": "Its own metals are InZn2. It starts from a lower form than the first search's, into which it settled.", "HSE06": 0.36, "DD-PBE0": 0.36, "HISS": 0.29, "HSE06, relaxed": 0.35}, {"member": "cell 5, site 138", "note": "Its own metals are In3Zn. With electrons at the conduction edge, in some method it may sooner change its charge.", "r²SCAN": 1.49, "HSE06": 1.38, "DD-PBE0": 1.4, "HISS": 1.55, "HSE06, relaxed": 1.39}, {"member": "cell 5, site 72", "note": "Its own metals are In2Zn2.", "r²SCAN": 0.96, "HSE06": 0.99, "DD-PBE0": 0.99, "HISS": 1.0}, {"member": "cell 6, site 104", "note": "Its own metals are Zn4. With electrons at the conduction edge, in some method it may sooner change its charge.", "r²SCAN": 0.61, "HSE06": 0.64, "DD-PBE0": 0.64, "HISS": 0.67, "HSE06, relaxed": 0.64}, {"member": "cell 6, site 146", "note": "Its own metals are Zn4. With electrons at the conduction edge, in some method it may sooner change its charge.", "r²SCAN": 0.61, "HSE06": 0.63, "DD-PBE0": 0.64, "HISS": 0.67, "HSE06, relaxed": 0.64}, {"member": "cell 7, site 129", "note": "Its own metals are In2Zn2.", "r²SCAN": 0.63, "HSE06": 0.63, "DD-PBE0": 0.64, "HISS": 0.71, "HSE06, relaxed": 0.64}, {"member": "cell 7, site 131", "note": "Its own metals are In2Zn2. With electrons at the conduction edge, in some method it may sooner change its charge.", "HSE06": 0.74, "DD-PBE0": 0.74, "HISS": 0.82, "HSE06, relaxed": 0.73}]}, {"quantity": "the barrier of the lowest hop found at charge 0 (the O–O bond passes to another pair of O), in eV", "methods_and_checks": ["Plane-wave PAW DFT in our DFT code, in periodic amorphous cells of about 72 metal atoms that a learned potential quenched and r²SCAN relaxed. r²SCAN found the structures, and the hybrids are single points there. DD-PBE0 has 1/ε∞ of exact exchange, and HISS is a double range-separated hybrid. Each site is an O that was chosen at random, apart from its cell's others. \"HSE06, relaxed\" is no single point, but has each structure converged again in HSE06. At each charge DFT relaxed starting structures about the site. Where a first round of those gave a form of the wanted sort, with an even number of electrons, a learned potential proposed more. The lowest form of that sort was taken, which needn't be the lowest in the cell. Where hops were searched, it then settled, step by step, into any lower minimum that it reaches with its charge kept, either over less than 0.2 eV or, if that minimum is no hop away, by a way no higher than its lowest hop. The film wasn't annealed about it. At −2 the added O is an oxide ion like the rest, and is taken to be the one that is left over when all O are matched to the perfect film's sites by the least movement. At 0 two O are bonded, as a peroxide. The first starts lay within about 3.5 Å of the chosen O, and were followed wherever they relaxed to. The charge −1, which has one hole within 4.2 Å of the added O, was searched from their forms. A single hole counts as trapped if two atoms have at least 0.45 of its spin in r²SCAN, by Hirshfeld's moments. r²SCAN tends to spread a hole, and to distort the film too little about it. It may find none where a hybrid would, and the hybrids' single points may bind one too weakly. That, or a missed form, would make the correlation energy U too low. So a hole was also relaxed in HSE06 directly, with the metals pushed back from one O near the defect, and the spin set there. It began from r²SCAN's lowest minimum, or from the form with no hole, and r²SCAN's starts may include its result. In \"HSE06, relaxed\", levels and comparisons between sites take the lower of the two forms, unless that hole went over 4.2 Å away. Where it's over 0.1 eV the lower, those comparisons leave out the other methods' values that involve this charge, as a film's means always do. They leave out those values in every method where HSE06's hole didn't stay at the defect, and r²SCAN's lies over 0.2 eV above one that spread or went elsewhere. A hop moves the defect by over 1.5 Å, or changes which anions are bonded to each other. It keeps its charge all the way, and in r²SCAN has a barrier back of at least 0.15 eV. Ways on which the charge leaves for a band weren't aimed at, and don't count. An oxide ion often moves by pushing on the next, so any O within 3 Å of it may make that move. But where the spare's own place moves no more than 1.5 Å, it's called a rearrangement, and isn't ranked among the ion's hops. A peroxide's paths were searched without spin, so a lower one on which its two holes part would be missed. A hop's barrier is r²SCAN's highest saddle over the start, with no zero-point energy or correction for images. Where it has several, those within 0.1 eV of that one were tested too, and some lower ones, as where its prefactor is large. So was every saddle at which a peroxide's bond is over 1.6 Å long, or shared with a third O, as the hybrids raise those. Its rate adds the waiting time over any of them that lengthens the wait by a quarter or more in some method. An untested one may still be the slowest. A rate is along that one way, and counts no time in any minimum but the start. A hop's end may fall further. A single hop may be undone, so these aren't the activation energies of diffusion. A hop is a site's lowest of its sort in r²SCAN, even where the defect would sooner ionise. A site has no value where none of that sort was converged, and may have none where its search suggests a lower one, so those that have one needn't be typical. Nor has it one in a method in which the hop is shallow, with a filled level at its start or a counted saddle over the conduction edge or within 0.3 eV of it. Of a site's hops that end with the same sort of bonds among anions, only the lowest counts, and none does where a lower way was left unjoined. At 14 sites of seven such defects in two compositions, r²SCAN's search was repeated with about twice the starts and paths. Two, of F and Cl in an O's place, found lower starts and hadn't ended. Of the others' 14 lowest barriers, eight stayed within 0.05 eV, and six fell, by 3 to 23%, so a lower hop is often missed. Converged again in cells four times as large, in r²SCAN at the lower cutoff, 13 barriers moved by 0.06 eV (root mean square; 4% of their mean), and one of them by about 20%. Another, which moves 26 atoms, didn't converge there. At the same structures, 94 r²SCAN barriers, none of them O₂'s, differed in VASP by 0.05 eV (root mean square; 4% of their mean), and the oxide ion's by 9%. Against the RPA at the same structures, 131 barriers of F, Cl, N₂ and the oxide ion differed by 8% in r²SCAN, 4% in HSE06, 5% in DD-PBE0 and 14% in HISS (root mean squares, over their mean of 1.3 eV). But 31 of a peroxide were on average 5% under the RPA's in r²SCAN, and 28% over it in HSE06, 33% in DD-PBE0 and 55% in HISS. These defects' prefactors weren't tested, and nor was the harmonic approximation. We know of no measured barrier or rate that is surely this defect's, so these values are unchecked."], "members": [{"member": "cell 1, site 129", "note": "With electrons at the conduction edge, in some method it may sooner change its charge.", "r²SCAN": 1.07, "HSE06": 1.51, "DD-PBE0": 1.53, "HISS": 1.89, "HSE06, relaxed": 1.49}, {"member": "cell 1, site 89", "note": "With electrons at the conduction edge, in some method it may sooner change its charge.", "r²SCAN": 1.23, "HSE06": 1.65, "DD-PBE0": 1.67, "HISS": 2.05, "HSE06, relaxed": 1.65}, {"member": "cell 2, site 130", "note": "With electrons at the conduction edge, in some method it may sooner change its charge.", "r²SCAN": 1.1, "HSE06": 1.55, "DD-PBE0": 1.57, "HISS": 1.8}, {"member": "cell 2, site 141", "note": "With electrons at the conduction edge, in some method it may sooner change its charge.", "r²SCAN": 0.94, "HSE06": 1.42, "DD-PBE0": 1.45, "HISS": 1.71, "HSE06, relaxed": 1.41}, {"member": "cell 3, site 134", "note": "With electrons at the conduction edge, in some method it may sooner change its charge.", "r²SCAN": 1.07, "HSE06": 1.58, "HISS": 2.02, "HSE06, relaxed": 1.57}, {"member": "cell 3, site 77", "note": "With electrons at the conduction edge, in some method it may sooner change its charge.", "r²SCAN": 1.16, "HSE06": 1.56, "DD-PBE0": 1.57, "HISS": 1.88, "HSE06, relaxed": 1.57}, {"member": "cell 4, site 100", "note": "It starts from a lower form than the first search's, into which it settled. With electrons at the conduction edge, in some method it may sooner change its charge.", "r²SCAN": 1.19, "HSE06": 1.57, "DD-PBE0": 1.59, "HISS": 1.97, "HSE06, relaxed": 1.57}, {"member": "cell 4, site 120", "note": "With electrons at the conduction edge, in some method it may sooner change its charge.", "r²SCAN": 1.32, "HSE06": 1.76, "DD-PBE0": 1.78, "HISS": 2.14, "HSE06, relaxed": 1.76}, {"member": "cell 5, site 138", "note": "With electrons at the conduction edge, in some method it may sooner change its charge.", "r²SCAN": 0.7, "HSE06": 1.13, "DD-PBE0": 1.16, "HISS": 1.47, "HSE06, relaxed": 1.13}, {"member": "cell 5, site 72", "note": "With electrons at the conduction edge, in some method it may sooner change its charge.", "r²SCAN": 1.0, "HSE06": 1.48, "DD-PBE0": 1.51, "HISS": 1.87, "HSE06, relaxed": 1.45}, {"member": "cell 6, site 104", "note": "With electrons at the conduction edge, in some method it may sooner change its charge.", "r²SCAN": 0.85, "HSE06": 1.36, "DD-PBE0": 1.38, "HISS": 1.73, "HSE06, relaxed": 1.34}, {"member": "cell 6, site 146", "note": "With electrons at the conduction edge, in some method it may sooner change its charge.", "r²SCAN": 1.11, "HSE06": 1.6, "HISS": 1.82, "HSE06, relaxed": 1.42}, {"member": "cell 7, site 129", "note": "With electrons at the conduction edge, in some method it may sooner change its charge.", "r²SCAN": 1.26, "HSE06": 1.59, "HISS": 1.83}, {"member": "cell 7, site 131", "note": "With electrons at the conduction edge, in some method it may sooner change its charge.", "r²SCAN": 0.37, "HSE06": 0.82, "DD-PBE0": 0.84, "HISS": 1.17, "HSE06, relaxed": 0.84}]}, {"quantity": "the level (0/−2) from the conduction edge, in eV", "methods_and_checks": ["Plane-wave PAW DFT in our DFT code, in periodic amorphous cells of about 72 metal atoms that a learned potential quenched and r²SCAN relaxed. r²SCAN found the structures, and the hybrids are single points there. DD-PBE0 has 1/ε∞ of exact exchange, and HISS is a double range-separated hybrid. Each site is an O that was chosen at random, apart from its cell's others. \"HSE06, relaxed\" is no single point, but has each structure converged again in HSE06. At each charge DFT relaxed starting structures about the site. Where a first round of those gave a form of the wanted sort, with an even number of electrons, a learned potential proposed more. The lowest form of that sort was taken, which needn't be the lowest in the cell. Where hops were searched, it then settled, step by step, into any lower minimum that it reaches with its charge kept, either over less than 0.2 eV or, if that minimum is no hop away, by a way no higher than its lowest hop. The film wasn't annealed about it. At −2 the added O is an oxide ion like the rest, and is taken to be the one that is left over when all O are matched to the perfect film's sites by the least movement. At 0 two O are bonded, as a peroxide. The first starts lay within about 3.5 Å of the chosen O, and were followed wherever they relaxed to. The charge −1, which has one hole within 4.2 Å of the added O, was searched from their forms. A single hole counts as trapped if two atoms have at least 0.45 of its spin in r²SCAN, by Hirshfeld's moments. r²SCAN tends to spread a hole, and to distort the film too little about it. It may find none where a hybrid would, and the hybrids' single points may bind one too weakly. That, or a missed form, would make the correlation energy U too low. So a hole was also relaxed in HSE06 directly, with the metals pushed back from one O near the defect, and the spin set there. It began from r²SCAN's lowest minimum, or from the form with no hole, and r²SCAN's starts may include its result. In \"HSE06, relaxed\", levels and comparisons between sites take the lower of the two forms, unless that hole went over 4.2 Å away. Where it's over 0.1 eV the lower, those comparisons leave out the other methods' values that involve this charge, as a film's means always do. They leave out those values in every method where HSE06's hole didn't stay at the defect, and r²SCAN's lies over 0.2 eV above one that spread or went elsewhere. A formation energy has the Fermi level at the same method's conduction edge, counts O from ½O₂ at rest, and has Kumagai and Oba's correction for a charge's images. A level (q/q′) is the Fermi level at which those charges' lowest forms tie. Unless they say otherwise, levels are counted from the same method's conduction edge in the perfect cell, with its atoms at rest, so a positive one is in the band. The valence edge is that cell's highest filled level, and a level under it means that the holes would rather be in the band. Two charges' forms may lie at different places, and what is calculated from both then includes the energy of that move. A site that has no such form, as one that traps nothing, has no value. At 30 sites of ten such defects in three compositions, r²SCAN's search was repeated with up to twice the starts and other random shakes. Of their 55 forms, 51 kept their energy within 0.05 eV. The other four differed by 0.3 to 0.5 eV (20 to 35% of r²SCAN's mean gap), two each way, so a search can miss a lower form. In cells four times as large, relaxed again in r²SCAN at the lower cutoff and with no new search, 55 formation energies moved by 0.13 eV, and 39 levels by 0.12 (root mean squares; both about 9% of that gap). Those of charged added O, of two holes and of two trapped electrons moved by up to 0.5. At the same structures, 16 r²SCAN levels differed in VASP by 0.04 eV, and 47 formation energies by 0.08 (root mean squares; 3 and 6% of that gap). From each method's conduction edge, 27 two-electron levels of added O, and of N, F or Cl in an O's place, lay on average 0.60 eV higher in r²SCAN than in the RPA with G₀W₀'s edge, and 0.42 higher in HSE06 (20 and 14% of G₀W₀'s gap). DD-PBE0's and HISS's differed from the RPA's by 2 and 4% of it (root mean squares). No energy or level of this defect in an amorphous film was compared with a measurement, so those and their trends with composition are unchecked. We found no sound measured energy of a peroxide of In, Ga or Zn. In crystals, the enthalpies of making Li₂O₂, SrO₂ and BaO₂ from their metals' oxides and O₂ were compared with measured ones, at 298 K and with r²SCAN's harmonic modes. HSE06's were too high by 0.29 eV for each added O (a root mean square; 49% of their size), which misses our bar of 0.2 eV, DD-PBE0's by 49%, HISS's by 41% and r²SCAN's by 27%. HSE06's changes between metals were off by 17% of the measured changes, within our bar of 50%. HSE06's gap of amorphous InGaZnO₄ is 21% under measured ones, and DD-PBE0's and HISS's are 8 to 9% over."], "members": [{"member": "cell 1, site 129", "note": "Its charges' forms lie 2.3 Å apart.", "r²SCAN": -0.14, "HSE06": -0.32, "DD-PBE0": -0.63, "HISS": -0.8, "HSE06, relaxed": -0.34}, {"member": "cell 1, site 89", "note": "Its charges' forms lie 3.5 Å apart. A form of it settled lower while its hops were searched.", "r²SCAN": -0.39, "HSE06": -0.55, "DD-PBE0": -0.86, "HSE06, relaxed": -0.58}, {"member": "cell 2, site 130", "note": "Its charges' forms lie 4.0 Å apart.", "r²SCAN": -0.49, "HSE06": -0.69, "DD-PBE0": -1.0, "HISS": -1.23, "HSE06, relaxed": -0.7}, {"member": "cell 2, site 141", "note": "Its charges' forms lie 2.3 Å apart. A form of it settled lower while its hops were searched.", "r²SCAN": -0.29, "HSE06": -0.37, "DD-PBE0": -0.69, "HISS": -0.79, "HSE06, relaxed": -0.39}, {"member": "cell 3, site 134", "note": "Its charges' forms lie 6.7 Å apart. A form of it settled lower while its hops were searched.", "r²SCAN": -0.44, "HSE06": -0.53, "DD-PBE0": -0.85, "HISS": -0.87, "HSE06, relaxed": -0.55}, {"member": "cell 3, site 77", "note": "Its charges' forms lie 5.2 Å apart.", "r²SCAN": -0.51, "HSE06": -0.68, "DD-PBE0": -0.99, "HISS": -1.1, "HSE06, relaxed": -0.7}, {"member": "cell 4, site 100", "note": "Its charges' forms lie 8.2 Å apart. A form of it settled lower while its hops were searched.", "r²SCAN": -0.36, "HSE06": -0.45, "DD-PBE0": -0.76, "HISS": -0.79, "HSE06, relaxed": -0.47}, {"member": "cell 4, site 120", "note": "Its charges' forms lie 2.9 Å apart. A form of it settled lower while its hops were searched.", "r²SCAN": -0.44, "HSE06": -0.54, "DD-PBE0": -0.86, "HISS": -0.9, "HSE06, relaxed": -0.56}, {"member": "cell 5, site 138", "r²SCAN": -0.52, "HSE06": -0.62, "DD-PBE0": -0.94, "HISS": -1.1, "HSE06, relaxed": -0.64}, {"member": "cell 5, site 72", "r²SCAN": -0.53, "HSE06": -0.66, "HISS": -1.08, "HSE06, relaxed": -0.68}, {"member": "cell 6, site 104", "note": "Its charges' forms lie 4.9 Å apart.", "r²SCAN": -0.53, "HSE06": -0.65, "DD-PBE0": -0.96, "HISS": -1.01, "HSE06, relaxed": -0.67}, {"member": "cell 6, site 146", "note": "Its charges' forms lie 4.1 Å apart.", "r²SCAN": -0.63, "HSE06": -0.76, "DD-PBE0": -1.08, "HISS": -1.14, "HSE06, relaxed": -0.78}, {"member": "cell 7, site 129", "note": "Its charges' forms lie 5.0 Å apart.", "r²SCAN": -0.44, "HSE06": -0.61, "DD-PBE0": -0.92, "HSE06, relaxed": -0.65}, {"member": "cell 7, site 131", "note": "Its charges' forms lie 3.8 Å apart.", "r²SCAN": -0.46, "DD-PBE0": -0.88, "HISS": -0.92, "HSE06, relaxed": -0.59}]}, {"quantity": "the level (0/−1) from the conduction edge, in eV", "methods_and_checks": ["Plane-wave PAW DFT in our DFT code, in periodic amorphous cells of about 72 metal atoms that a learned potential quenched and r²SCAN relaxed. r²SCAN found the structures, and the hybrids are single points there. DD-PBE0 has 1/ε∞ of exact exchange, and HISS is a double range-separated hybrid. Each site is an O that was chosen at random, apart from its cell's others. \"HSE06, relaxed\" is no single point, but has each structure converged again in HSE06. At each charge DFT relaxed starting structures about the site. Where a first round of those gave a form of the wanted sort, with an even number of electrons, a learned potential proposed more. The lowest form of that sort was taken, which needn't be the lowest in the cell. Where hops were searched, it then settled, step by step, into any lower minimum that it reaches with its charge kept, either over less than 0.2 eV or, if that minimum is no hop away, by a way no higher than its lowest hop. The film wasn't annealed about it. At −2 the added O is an oxide ion like the rest, and is taken to be the one that is left over when all O are matched to the perfect film's sites by the least movement. At 0 two O are bonded, as a peroxide. The first starts lay within about 3.5 Å of the chosen O, and were followed wherever they relaxed to. The charge −1, which has one hole within 4.2 Å of the added O, was searched from their forms. A single hole counts as trapped if two atoms have at least 0.45 of its spin in r²SCAN, by Hirshfeld's moments. r²SCAN tends to spread a hole, and to distort the film too little about it. It may find none where a hybrid would, and the hybrids' single points may bind one too weakly. That, or a missed form, would make the correlation energy U too low. So a hole was also relaxed in HSE06 directly, with the metals pushed back from one O near the defect, and the spin set there. It began from r²SCAN's lowest minimum, or from the form with no hole, and r²SCAN's starts may include its result. In \"HSE06, relaxed\", levels and comparisons between sites take the lower of the two forms, unless that hole went over 4.2 Å away. Where it's over 0.1 eV the lower, those comparisons leave out the other methods' values that involve this charge, as a film's means always do. They leave out those values in every method where HSE06's hole didn't stay at the defect, and r²SCAN's lies over 0.2 eV above one that spread or went elsewhere. A formation energy has the Fermi level at the same method's conduction edge, counts O from ½O₂ at rest, and has Kumagai and Oba's correction for a charge's images. A level (q/q′) is the Fermi level at which those charges' lowest forms tie. Unless they say otherwise, levels are counted from the same method's conduction edge in the perfect cell, with its atoms at rest, so a positive one is in the band. The valence edge is that cell's highest filled level, and a level under it means that the holes would rather be in the band. Two charges' forms may lie at different places, and what is calculated from both then includes the energy of that move. A site that has no such form, as one that traps nothing, has no value. At 30 sites of ten such defects in three compositions, r²SCAN's search was repeated with up to twice the starts and other random shakes. Of their 55 forms, 51 kept their energy within 0.05 eV. The other four differed by 0.3 to 0.5 eV (20 to 35% of r²SCAN's mean gap), two each way, so a search can miss a lower form. In cells four times as large, relaxed again in r²SCAN at the lower cutoff and with no new search, 55 formation energies moved by 0.13 eV, and 39 levels by 0.12 (root mean squares; both about 9% of that gap). Those of charged added O, of two holes and of two trapped electrons moved by up to 0.5. At the same structures, 16 r²SCAN levels differed in VASP by 0.04 eV, and 47 formation energies by 0.08 (root mean squares; 3 and 6% of that gap). From each method's conduction edge, 27 two-electron levels of added O, and of N, F or Cl in an O's place, lay on average 0.60 eV higher in r²SCAN than in the RPA with G₀W₀'s edge, and 0.42 higher in HSE06 (20 and 14% of G₀W₀'s gap). DD-PBE0's and HISS's differed from the RPA's by 2 and 4% of it (root mean squares). No energy or level of this defect in an amorphous film was compared with a measurement, so those and their trends with composition are unchecked. We found no sound measured energy of a peroxide of In, Ga or Zn. In crystals, the enthalpies of making Li₂O₂, SrO₂ and BaO₂ from their metals' oxides and O₂ were compared with measured ones, at 298 K and with r²SCAN's harmonic modes. HSE06's were too high by 0.29 eV for each added O (a root mean square; 49% of their size), which misses our bar of 0.2 eV, DD-PBE0's by 49%, HISS's by 41% and r²SCAN's by 27%. HSE06's changes between metals were off by 17% of the measured changes, within our bar of 50%. HSE06's gap of amorphous InGaZnO₄ is 21% under measured ones, and DD-PBE0's and HISS's are 8 to 9% over."], "members": [{"member": "cell 1, site 129", "note": "Its charges' forms lie 2.3 Å apart.", "r²SCAN": 0.26, "HSE06": 0.48, "DD-PBE0": 0.18, "HISS": 0.14, "HSE06, relaxed": 0.39}, {"member": "cell 1, site 89", "note": "Its charges' forms lie 3.2 Å apart.", "r²SCAN": -0.09, "HSE06": 0.21, "DD-PBE0": -0.08, "HISS": -0.04, "HSE06, relaxed": 0.14}, {"member": "cell 2, site 130", "note": "Its charges' forms lie 2.1 Å apart.", "r²SCAN": -0.52, "HSE06": -0.59, "DD-PBE0": -0.91, "HISS": -1.22, "HSE06, relaxed": -0.6}, {"member": "cell 2, site 141", "note": "Its charges' forms lie 2.3 Å apart.", "r²SCAN": -0.23, "HSE06": -0.11, "DD-PBE0": -0.42, "HISS": -0.5, "HSE06, relaxed": -0.13}, {"member": "cell 3, site 134", "note": "Its charges' forms lie 6.7 Å apart.", "r²SCAN": -0.21, "HSE06": -0.01, "DD-PBE0": -0.32, "HISS": -0.27, "HSE06, relaxed": -0.06}, {"member": "cell 3, site 77", "note": "Its charges' forms lie 5.0 Å apart.", "r²SCAN": -0.42, "HSE06": -0.29, "DD-PBE0": -0.59, "HISS": -0.6, "HSE06, relaxed": -0.37}, {"member": "cell 4, site 100", "note": "Its charges' forms lie 9.1 Å apart. A form of it settled lower while its hops were searched.", "r²SCAN": -0.15, "HSE06": 0.07, "DD-PBE0": -0.24, "HISS": -0.11, "HSE06, relaxed": -0.04}, {"member": "cell 4, site 120", "note": "Its charges' forms lie 3.0 Å apart.", "r²SCAN": -0.22, "HSE06": -0.01, "DD-PBE0": -0.32, "HISS": -0.22, "HSE06, relaxed": -0.05}, {"member": "cell 5, site 138", "r²SCAN": -0.22, "HSE06": -0.18, "DD-PBE0": -0.5, "HISS": -0.55, "HSE06, relaxed": -0.2}, {"member": "cell 5, site 72", "r²SCAN": 0.29, "HSE06": 0.34, "DD-PBE0": 0.03, "HISS": -0.03, "HSE06, relaxed": 0.23}, {"member": "cell 6, site 104", "note": "Its charges' forms lie 2.4 Å apart.", "r²SCAN": -0.55, "HSE06": -0.39, "DD-PBE0": -0.7, "HISS": -0.68, "HSE06, relaxed": -0.43}, {"member": "cell 6, site 146", "r²SCAN": -0.75, "HSE06": -0.62, "DD-PBE0": -0.93, "HISS": -0.94, "HSE06, relaxed": -0.65}, {"member": "cell 7, site 129", "note": "Its charges' forms lie 5.0 Å apart.", "r²SCAN": -0.15, "HSE06": -0.08, "DD-PBE0": -0.39, "HISS": -0.26, "HSE06, relaxed": -0.12}, {"member": "cell 7, site 131", "r²SCAN": -0.38, "HSE06": -0.33, "DD-PBE0": -0.64, "HISS": -0.63, "HSE06, relaxed": -0.35}], "agreement": {"margin": 0.05, "all methods": {"on_each_member's_sign": {"agree": 9, "disagree": 2, "too_close_to_tell": 3}, "on_each_pair's_order": {"agree": 72, "disagree": 3, "too_close_to_tell": 16}}, "HSE06 against r²SCAN": {"on_each_member's_sign": {"agree": 10, "disagree": 2, "too_close_to_tell": 2}, "on_each_pair's_order": {"agree": 77, "disagree": 2, "too_close_to_tell": 12}, "mean_difference": 0.131, "mean_absolute_difference_as_percent_of_the_mean_size": 44.4, "mean_absolute_difference_in_changes_between_members_as_percent_of_their_mean_size": 34.7}, "DD-PBE0 against r²SCAN": {"on_each_member's_sign": {"agree": 13, "disagree": 0, "too_close_to_tell": 1}, "on_each_pair's_order": {"agree": 77, "disagree": 2, "too_close_to_tell": 12}, "mean_difference": -0.178, "mean_absolute_difference_as_percent_of_the_mean_size": 56.5, "mean_absolute_difference_in_changes_between_members_as_percent_of_their_mean_size": 36.8}, "HISS against r²SCAN": {"on_each_member's_sign": {"agree": 12, "disagree": 0, "too_close_to_tell": 2}, "on_each_pair's_order": {"agree": 75, "disagree": 1, "too_close_to_tell": 15}, "mean_difference": -0.184, "mean_absolute_difference_as_percent_of_the_mean_size": 61.9, "mean_absolute_difference_in_changes_between_members_as_percent_of_their_mean_size": 65.1}, "HSE06, relaxed against r²SCAN": {"on_each_member's_sign": {"agree": 11, "disagree": 1, "too_close_to_tell": 2}, "on_each_pair's_order": {"agree": 75, "disagree": 2, "too_close_to_tell": 14}, "mean_difference": 0.0786, "mean_absolute_difference_as_percent_of_the_mean_size": 31.1, "mean_absolute_difference_in_changes_between_members_as_percent_of_their_mean_size": 30.8}}}, {"quantity": "the level (−1/−2) from the conduction edge, in eV", "methods_and_checks": ["Plane-wave PAW DFT in our DFT code, in periodic amorphous cells of about 72 metal atoms that a learned potential quenched and r²SCAN relaxed. r²SCAN found the structures, and the hybrids are single points there. DD-PBE0 has 1/ε∞ of exact exchange, and HISS is a double range-separated hybrid. Each site is an O that was chosen at random, apart from its cell's others. \"HSE06, relaxed\" is no single point, but has each structure converged again in HSE06. At each charge DFT relaxed starting structures about the site. Where a first round of those gave a form of the wanted sort, with an even number of electrons, a learned potential proposed more. The lowest form of that sort was taken, which needn't be the lowest in the cell. Where hops were searched, it then settled, step by step, into any lower minimum that it reaches with its charge kept, either over less than 0.2 eV or, if that minimum is no hop away, by a way no higher than its lowest hop. The film wasn't annealed about it. At −2 the added O is an oxide ion like the rest, and is taken to be the one that is left over when all O are matched to the perfect film's sites by the least movement. At 0 two O are bonded, as a peroxide. The first starts lay within about 3.5 Å of the chosen O, and were followed wherever they relaxed to. The charge −1, which has one hole within 4.2 Å of the added O, was searched from their forms. A single hole counts as trapped if two atoms have at least 0.45 of its spin in r²SCAN, by Hirshfeld's moments. r²SCAN tends to spread a hole, and to distort the film too little about it. It may find none where a hybrid would, and the hybrids' single points may bind one too weakly. That, or a missed form, would make the correlation energy U too low. So a hole was also relaxed in HSE06 directly, with the metals pushed back from one O near the defect, and the spin set there. It began from r²SCAN's lowest minimum, or from the form with no hole, and r²SCAN's starts may include its result. In \"HSE06, relaxed\", levels and comparisons between sites take the lower of the two forms, unless that hole went over 4.2 Å away. Where it's over 0.1 eV the lower, those comparisons leave out the other methods' values that involve this charge, as a film's means always do. They leave out those values in every method where HSE06's hole didn't stay at the defect, and r²SCAN's lies over 0.2 eV above one that spread or went elsewhere. A formation energy has the Fermi level at the same method's conduction edge, counts O from ½O₂ at rest, and has Kumagai and Oba's correction for a charge's images. A level (q/q′) is the Fermi level at which those charges' lowest forms tie. Unless they say otherwise, levels are counted from the same method's conduction edge in the perfect cell, with its atoms at rest, so a positive one is in the band. The valence edge is that cell's highest filled level, and a level under it means that the holes would rather be in the band. Two charges' forms may lie at different places, and what is calculated from both then includes the energy of that move. A site that has no such form, as one that traps nothing, has no value. At 30 sites of ten such defects in three compositions, r²SCAN's search was repeated with up to twice the starts and other random shakes. Of their 55 forms, 51 kept their energy within 0.05 eV. The other four differed by 0.3 to 0.5 eV (20 to 35% of r²SCAN's mean gap), two each way, so a search can miss a lower form. In cells four times as large, relaxed again in r²SCAN at the lower cutoff and with no new search, 55 formation energies moved by 0.13 eV, and 39 levels by 0.12 (root mean squares; both about 9% of that gap). Those of charged added O, of two holes and of two trapped electrons moved by up to 0.5. At the same structures, 16 r²SCAN levels differed in VASP by 0.04 eV, and 47 formation energies by 0.08 (root mean squares; 3 and 6% of that gap). From each method's conduction edge, 27 two-electron levels of added O, and of N, F or Cl in an O's place, lay on average 0.60 eV higher in r²SCAN than in the RPA with G₀W₀'s edge, and 0.42 higher in HSE06 (20 and 14% of G₀W₀'s gap). DD-PBE0's and HISS's differed from the RPA's by 2 and 4% of it (root mean squares). No energy or level of this defect in an amorphous film was compared with a measurement, so those and their trends with composition are unchecked. We found no sound measured energy of a peroxide of In, Ga or Zn. In crystals, the enthalpies of making Li₂O₂, SrO₂ and BaO₂ from their metals' oxides and O₂ were compared with measured ones, at 298 K and with r²SCAN's harmonic modes. HSE06's were too high by 0.29 eV for each added O (a root mean square; 49% of their size), which misses our bar of 0.2 eV, DD-PBE0's by 49%, HISS's by 41% and r²SCAN's by 27%. HSE06's changes between metals were off by 17% of the measured changes, within our bar of 50%. HSE06's gap of amorphous InGaZnO₄ is 21% under measured ones, and DD-PBE0's and HISS's are 8 to 9% over."], "members": [{"member": "cell 1, site 129", "r²SCAN": -0.54, "HSE06": -1.12, "DD-PBE0": -1.45, "HISS": -1.74, "HSE06, relaxed": -1.06}, {"member": "cell 1, site 89", "note": "A form of it settled lower while its hops were searched.", "r²SCAN": -0.69, "HSE06": -1.32, "DD-PBE0": -1.65, "HISS": -1.92, "HSE06, relaxed": -1.29}, {"member": "cell 2, site 130", "note": "Its charges' forms lie 2.7 Å apart.", "r²SCAN": -0.46, "HSE06": -0.79, "DD-PBE0": -1.1, "HISS": -1.24, "HSE06, relaxed": -0.8}, {"member": "cell 2, site 141", "note": "A form of it settled lower while its hops were searched.", "r²SCAN": -0.35, "HSE06": -0.64, "DD-PBE0": -0.95, "HISS": -1.08, "HSE06, relaxed": -0.64}, {"member": "cell 3, site 134", "note": "A form of it settled lower while its hops were searched.", "r²SCAN": -0.67, "HSE06": -1.06, "DD-PBE0": -1.38, "HISS": -1.48, "HSE06, relaxed": -1.05}, {"member": "cell 3, site 77", "r²SCAN": -0.61, "HSE06": -1.07, "DD-PBE0": -1.39, "HISS": -1.6, "HSE06, relaxed": -1.04}, {"member": "cell 4, site 100", "note": "Its charges' forms lie 2.8 Å apart. A form of it settled lower while its hops were searched.", "HSE06": -0.97, "DD-PBE0": -1.29, "HISS": -1.47, "HSE06, relaxed": -0.9}, {"member": "cell 4, site 120", "note": "A form of it settled lower while its hops were searched.", "r²SCAN": -0.67, "HSE06": -1.07, "DD-PBE0": -1.39, "HISS": -1.59, "HSE06, relaxed": -1.07}, {"member": "cell 5, site 138", "note": "Its charges' forms lie 3.3 Å apart.", "r²SCAN": -0.82, "HSE06": -1.05, "DD-PBE0": -1.38, "HISS": -1.66, "HSE06, relaxed": -1.08}, {"member": "cell 5, site 72", "note": "Its charges' forms lie 2.8 Å apart.", "r²SCAN": -1.35, "HSE06": -1.66, "DD-PBE0": -1.99, "HISS": -2.14, "HSE06, relaxed": -1.59}, {"member": "cell 6, site 104", "note": "Its charges' forms lie 3.0 Å apart.", "r²SCAN": -0.51, "HSE06": -0.91, "DD-PBE0": -1.22, "HISS": -1.34, "HSE06, relaxed": -0.91}, {"member": "cell 6, site 146", "note": "Its charges' forms lie 3.0 Å apart.", "r²SCAN": -0.51, "HSE06": -0.91, "DD-PBE0": -1.22, "HISS": -1.34, "HSE06, relaxed": -0.91}, {"member": "cell 7, site 129", "r²SCAN": -0.73, "HSE06": -1.15, "DD-PBE0": -1.46, "HISS": -1.7, "HSE06, relaxed": -1.17}, {"member": "cell 7, site 131", "note": "Its charges' forms lie 5.1 Å apart.", "r²SCAN": -0.55, "HSE06": -0.8, "DD-PBE0": -1.12, "HSE06, relaxed": -0.83}]}, {"quantity": "the level (0/−2) over the valence edge, in eV", "methods_and_checks": ["Plane-wave PAW DFT in our DFT code, in periodic amorphous cells of about 72 metal atoms that a learned potential quenched and r²SCAN relaxed. r²SCAN found the structures, and the hybrids are single points there. DD-PBE0 has 1/ε∞ of exact exchange, and HISS is a double range-separated hybrid. Each site is an O that was chosen at random, apart from its cell's others. \"HSE06, relaxed\" is no single point, but has each structure converged again in HSE06. At each charge DFT relaxed starting structures about the site. Where a first round of those gave a form of the wanted sort, with an even number of electrons, a learned potential proposed more. The lowest form of that sort was taken, which needn't be the lowest in the cell. Where hops were searched, it then settled, step by step, into any lower minimum that it reaches with its charge kept, either over less than 0.2 eV or, if that minimum is no hop away, by a way no higher than its lowest hop. The film wasn't annealed about it. At −2 the added O is an oxide ion like the rest, and is taken to be the one that is left over when all O are matched to the perfect film's sites by the least movement. At 0 two O are bonded, as a peroxide. The first starts lay within about 3.5 Å of the chosen O, and were followed wherever they relaxed to. The charge −1, which has one hole within 4.2 Å of the added O, was searched from their forms. A single hole counts as trapped if two atoms have at least 0.45 of its spin in r²SCAN, by Hirshfeld's moments. r²SCAN tends to spread a hole, and to distort the film too little about it. It may find none where a hybrid would, and the hybrids' single points may bind one too weakly. That, or a missed form, would make the correlation energy U too low. So a hole was also relaxed in HSE06 directly, with the metals pushed back from one O near the defect, and the spin set there. It began from r²SCAN's lowest minimum, or from the form with no hole, and r²SCAN's starts may include its result. In \"HSE06, relaxed\", levels and comparisons between sites take the lower of the two forms, unless that hole went over 4.2 Å away. Where it's over 0.1 eV the lower, those comparisons leave out the other methods' values that involve this charge, as a film's means always do. They leave out those values in every method where HSE06's hole didn't stay at the defect, and r²SCAN's lies over 0.2 eV above one that spread or went elsewhere. A formation energy has the Fermi level at the same method's conduction edge, counts O from ½O₂ at rest, and has Kumagai and Oba's correction for a charge's images. A level (q/q′) is the Fermi level at which those charges' lowest forms tie. Unless they say otherwise, levels are counted from the same method's conduction edge in the perfect cell, with its atoms at rest, so a positive one is in the band. The valence edge is that cell's highest filled level, and a level under it means that the holes would rather be in the band. Two charges' forms may lie at different places, and what is calculated from both then includes the energy of that move. A site that has no such form, as one that traps nothing, has no value. At 30 sites of ten such defects in three compositions, r²SCAN's search was repeated with up to twice the starts and other random shakes. Of their 55 forms, 51 kept their energy within 0.05 eV. The other four differed by 0.3 to 0.5 eV (20 to 35% of r²SCAN's mean gap), two each way, so a search can miss a lower form. In cells four times as large, relaxed again in r²SCAN at the lower cutoff and with no new search, 55 formation energies moved by 0.13 eV, and 39 levels by 0.12 (root mean squares; both about 9% of that gap). Those of charged added O, of two holes and of two trapped electrons moved by up to 0.5. At the same structures, 16 r²SCAN levels differed in VASP by 0.04 eV, and 47 formation energies by 0.08 (root mean squares; 3 and 6% of that gap). From each method's conduction edge, 27 two-electron levels of added O, and of N, F or Cl in an O's place, lay on average 0.60 eV higher in r²SCAN than in the RPA with G₀W₀'s edge, and 0.42 higher in HSE06 (20 and 14% of G₀W₀'s gap). DD-PBE0's and HISS's differed from the RPA's by 2 and 4% of it (root mean squares). No energy or level of this defect in an amorphous film was compared with a measurement, so those and their trends with composition are unchecked. We found no sound measured energy of a peroxide of In, Ga or Zn. In crystals, the enthalpies of making Li₂O₂, SrO₂ and BaO₂ from their metals' oxides and O₂ were compared with measured ones, at 298 K and with r²SCAN's harmonic modes. HSE06's were too high by 0.29 eV for each added O (a root mean square; 49% of their size), which misses our bar of 0.2 eV, DD-PBE0's by 49%, HISS's by 41% and r²SCAN's by 27%. HSE06's changes between metals were off by 17% of the measured changes, within our bar of 50%. HSE06's gap of amorphous InGaZnO₄ is 21% under measured ones, and DD-PBE0's and HISS's are 8 to 9% over."], "members": [{"member": "cell 1, site 129", "note": "Its charges' forms lie 2.3 Å apart.", "r²SCAN": 0.81, "HSE06": 1.75, "DD-PBE0": 2.14, "HISS": 2.17, "HSE06, relaxed": 1.78}, {"member": "cell 1, site 89", "note": "Its charges' forms lie 3.5 Å apart. A form of it settled lower while its hops were searched.", "r²SCAN": 0.56, "HSE06": 1.52, "DD-PBE0": 1.91, "HISS": 1.99, "HSE06, relaxed": 1.55}, {"member": "cell 2, site 130", "note": "Its charges' forms lie 4.0 Å apart.", "r²SCAN": 0.38, "HSE06": 1.29, "DD-PBE0": 1.68, "HISS": 1.63, "HSE06, relaxed": 1.32}, {"member": "cell 2, site 141", "note": "Its charges' forms lie 2.3 Å apart. A form of it settled lower while its hops were searched.", "r²SCAN": 0.58, "HSE06": 1.6, "DD-PBE0": 1.99, "HISS": 2.07, "HSE06, relaxed": 1.63}, {"member": "cell 3, site 134", "note": "Its charges' forms lie 6.7 Å apart. A form of it settled lower while its hops were searched.", "r²SCAN": 0.53, "HSE06": 1.54, "DD-PBE0": 1.94, "HISS": 2.07, "HSE06, relaxed": 1.58}, {"member": "cell 3, site 77", "note": "Its charges' forms lie 5.2 Å apart.", "r²SCAN": 0.45, "HSE06": 1.4, "DD-PBE0": 1.79, "HISS": 1.84, "HSE06, relaxed": 1.43}, {"member": "cell 4, site 100", "note": "Its charges' forms lie 8.2 Å apart. A form of it settled lower while its hops were searched.", "r²SCAN": 0.65, "HSE06": 1.69, "DD-PBE0": 2.08, "HISS": 2.25, "HSE06, relaxed": 1.71}, {"member": "cell 4, site 120", "note": "Its charges' forms lie 2.9 Å apart. A form of it settled lower while its hops were searched.", "HSE06": 1.6, "DD-PBE0": 1.99, "HISS": 2.14, "HSE06, relaxed": 1.62}, {"member": "cell 5, site 138", "r²SCAN": 0.49, "HSE06": 1.52, "DD-PBE0": 1.91, "HISS": 1.92, "HSE06, relaxed": 1.53}, {"member": "cell 5, site 72", "r²SCAN": 0.48, "HSE06": 1.47, "DD-PBE0": 1.86, "HISS": 1.94, "HSE06, relaxed": 1.49}, {"member": "cell 6, site 104", "note": "Its charges' forms lie 4.9 Å apart.", "r²SCAN": 0.42, "HSE06": 1.43, "DD-PBE0": 1.82, "HISS": 1.95, "HSE06, relaxed": 1.44}, {"member": "cell 6, site 146", "note": "Its charges' forms lie 4.1 Å apart.", "r²SCAN": 0.31, "HSE06": 1.32, "DD-PBE0": 1.71, "HISS": 1.82, "HSE06, relaxed": 1.33}, {"member": "cell 7, site 129", "note": "Its charges' forms lie 5.0 Å apart.", "r²SCAN": 0.39, "HSE06": 1.32, "DD-PBE0": 1.72, "HISS": 1.83, "HSE06, relaxed": 1.34}, {"member": "cell 7, site 131", "note": "Its charges' forms lie 3.8 Å apart.", "r²SCAN": 0.37, "HSE06": 1.37, "DD-PBE0": 1.76, "HISS": 1.89, "HSE06, relaxed": 1.39}]}, {"quantity": "the level (0/−1) over the valence edge, in eV", "methods_and_checks": ["Plane-wave PAW DFT in our DFT code, in periodic amorphous cells of about 72 metal atoms that a learned potential quenched and r²SCAN relaxed. r²SCAN found the structures, and the hybrids are single points there. DD-PBE0 has 1/ε∞ of exact exchange, and HISS is a double range-separated hybrid. Each site is an O that was chosen at random, apart from its cell's others. \"HSE06, relaxed\" is no single point, but has each structure converged again in HSE06. At each charge DFT relaxed starting structures about the site. Where a first round of those gave a form of the wanted sort, with an even number of electrons, a learned potential proposed more. The lowest form of that sort was taken, which needn't be the lowest in the cell. Where hops were searched, it then settled, step by step, into any lower minimum that it reaches with its charge kept, either over less than 0.2 eV or, if that minimum is no hop away, by a way no higher than its lowest hop. The film wasn't annealed about it. At −2 the added O is an oxide ion like the rest, and is taken to be the one that is left over when all O are matched to the perfect film's sites by the least movement. At 0 two O are bonded, as a peroxide. The first starts lay within about 3.5 Å of the chosen O, and were followed wherever they relaxed to. The charge −1, which has one hole within 4.2 Å of the added O, was searched from their forms. A single hole counts as trapped if two atoms have at least 0.45 of its spin in r²SCAN, by Hirshfeld's moments. r²SCAN tends to spread a hole, and to distort the film too little about it. It may find none where a hybrid would, and the hybrids' single points may bind one too weakly. That, or a missed form, would make the correlation energy U too low. So a hole was also relaxed in HSE06 directly, with the metals pushed back from one O near the defect, and the spin set there. It began from r²SCAN's lowest minimum, or from the form with no hole, and r²SCAN's starts may include its result. In \"HSE06, relaxed\", levels and comparisons between sites take the lower of the two forms, unless that hole went over 4.2 Å away. Where it's over 0.1 eV the lower, those comparisons leave out the other methods' values that involve this charge, as a film's means always do. They leave out those values in every method where HSE06's hole didn't stay at the defect, and r²SCAN's lies over 0.2 eV above one that spread or went elsewhere. A formation energy has the Fermi level at the same method's conduction edge, counts O from ½O₂ at rest, and has Kumagai and Oba's correction for a charge's images. A level (q/q′) is the Fermi level at which those charges' lowest forms tie. Unless they say otherwise, levels are counted from the same method's conduction edge in the perfect cell, with its atoms at rest, so a positive one is in the band. The valence edge is that cell's highest filled level, and a level under it means that the holes would rather be in the band. Two charges' forms may lie at different places, and what is calculated from both then includes the energy of that move. A site that has no such form, as one that traps nothing, has no value. At 30 sites of ten such defects in three compositions, r²SCAN's search was repeated with up to twice the starts and other random shakes. Of their 55 forms, 51 kept their energy within 0.05 eV. The other four differed by 0.3 to 0.5 eV (20 to 35% of r²SCAN's mean gap), two each way, so a search can miss a lower form. In cells four times as large, relaxed again in r²SCAN at the lower cutoff and with no new search, 55 formation energies moved by 0.13 eV, and 39 levels by 0.12 (root mean squares; both about 9% of that gap). Those of charged added O, of two holes and of two trapped electrons moved by up to 0.5. At the same structures, 16 r²SCAN levels differed in VASP by 0.04 eV, and 47 formation energies by 0.08 (root mean squares; 3 and 6% of that gap). From each method's conduction edge, 27 two-electron levels of added O, and of N, F or Cl in an O's place, lay on average 0.60 eV higher in r²SCAN than in the RPA with G₀W₀'s edge, and 0.42 higher in HSE06 (20 and 14% of G₀W₀'s gap). DD-PBE0's and HISS's differed from the RPA's by 2 and 4% of it (root mean squares). No energy or level of this defect in an amorphous film was compared with a measurement, so those and their trends with composition are unchecked. We found no sound measured energy of a peroxide of In, Ga or Zn. In crystals, the enthalpies of making Li₂O₂, SrO₂ and BaO₂ from their metals' oxides and O₂ were compared with measured ones, at 298 K and with r²SCAN's harmonic modes. HSE06's were too high by 0.29 eV for each added O (a root mean square; 49% of their size), which misses our bar of 0.2 eV, DD-PBE0's by 49%, HISS's by 41% and r²SCAN's by 27%. HSE06's changes between metals were off by 17% of the measured changes, within our bar of 50%. HSE06's gap of amorphous InGaZnO₄ is 21% under measured ones, and DD-PBE0's and HISS's are 8 to 9% over."], "members": [{"member": "cell 1, site 129", "note": "Its charges' forms lie 2.3 Å apart.", "r²SCAN": 1.21, "HSE06": 2.55, "DD-PBE0": 2.96, "HISS": 3.11, "HSE06, relaxed": 2.51}, {"member": "cell 1, site 89", "note": "Its charges' forms lie 3.2 Å apart.", "r²SCAN": 0.86, "HSE06": 2.28, "DD-PBE0": 2.69, "HISS": 2.93, "HSE06, relaxed": 2.26}, {"member": "cell 2, site 130", "note": "Its charges' forms lie 2.1 Å apart.", "r²SCAN": 0.35, "HSE06": 1.39, "DD-PBE0": 1.77, "HISS": 1.64, "HSE06, relaxed": 1.42}, {"member": "cell 2, site 141", "note": "Its charges' forms lie 2.3 Å apart.", "r²SCAN": 0.64, "HSE06": 1.86, "DD-PBE0": 2.26, "HISS": 2.36, "HSE06, relaxed": 1.89}, {"member": "cell 3, site 134", "note": "Its charges' forms lie 6.7 Å apart.", "r²SCAN": 0.75, "HSE06": 2.07, "DD-PBE0": 2.46, "HISS": 2.68, "HSE06, relaxed": 2.07}, {"member": "cell 3, site 77", "note": "Its charges' forms lie 5.0 Å apart.", "r²SCAN": 0.55, "HSE06": 1.79, "DD-PBE0": 2.19, "HISS": 2.34, "HSE06, relaxed": 1.76}, {"member": "cell 4, site 100", "note": "Its charges' forms lie 9.1 Å apart. A form of it settled lower while its hops were searched.", "r²SCAN": 0.87, "HSE06": 2.21, "DD-PBE0": 2.61, "HISS": 2.92, "HSE06, relaxed": 2.15}, {"member": "cell 4, site 120", "note": "Its charges' forms lie 3.0 Å apart.", "r²SCAN": 0.79, "HSE06": 2.13, "DD-PBE0": 2.53, "HISS": 2.82, "HSE06, relaxed": 2.14}, {"member": "cell 5, site 138", "r²SCAN": 0.79, "HSE06": 1.95, "DD-PBE0": 2.35, "HISS": 2.47, "HSE06, relaxed": 1.98}, {"member": "cell 5, site 72", "r²SCAN": 1.3, "HSE06": 2.48, "DD-PBE0": 2.87, "HISS": 2.99, "HSE06, relaxed": 2.4}, {"member": "cell 6, site 104", "note": "Its charges' forms lie 2.4 Å apart.", "r²SCAN": 0.39, "HSE06": 1.68, "DD-PBE0": 2.08, "HISS": 2.28, "HSE06, relaxed": 1.68}, {"member": "cell 6, site 146", "r²SCAN": 0.19, "HSE06": 1.46, "DD-PBE0": 1.85, "HISS": 2.02, "HSE06, relaxed": 1.46}, {"member": "cell 7, site 129", "note": "Its charges' forms lie 5.0 Å apart.", "r²SCAN": 0.69, "HSE06": 1.85, "DD-PBE0": 2.25, "HISS": 2.55, "HSE06, relaxed": 1.87}, {"member": "cell 7, site 131", "r²SCAN": 0.46, "HSE06": 1.6, "DD-PBE0": 2.0, "HISS": 2.18, "HSE06, relaxed": 1.63}], "agreement": {"margin": 0.05, "all methods": {"on_each_member's_sign": {"agree": 14, "disagree": 0}, "on_each_pair's_order": {"agree": 79, "disagree": 4, "too_close_to_tell": 8}}, "HSE06 against r²SCAN": {"on_each_member's_sign": {"agree": 14, "disagree": 0}, "on_each_pair's_order": {"agree": 82, "disagree": 3, "too_close_to_tell": 6}, "mean_difference": 1.25, "mean_absolute_difference_as_percent_of_the_mean_size": 177.4, "mean_absolute_difference_in_changes_between_members_as_percent_of_their_mean_size": 33.5}, "DD-PBE0 against r²SCAN": {"on_each_member's_sign": {"agree": 14, "disagree": 0}, "on_each_pair's_order": {"agree": 82, "disagree": 3, "too_close_to_tell": 6}, "mean_difference": 1.65, "mean_absolute_difference_as_percent_of_the_mean_size": 234.0, "mean_absolute_difference_in_changes_between_members_as_percent_of_their_mean_size": 35.0}, "HISS against r²SCAN": {"on_each_member's_sign": {"agree": 14, "disagree": 0}, "on_each_pair's_order": {"agree": 80, "disagree": 4, "too_close_to_tell": 7}, "mean_difference": 1.82, "mean_absolute_difference_as_percent_of_the_mean_size": 258.6, "mean_absolute_difference_in_changes_between_members_as_percent_of_their_mean_size": 61.0}, "HSE06, relaxed against r²SCAN": {"on_each_member's_sign": {"agree": 14, "disagree": 0}, "on_each_pair's_order": {"agree": 81, "disagree": 1, "too_close_to_tell": 9}, "mean_difference": 1.24, "mean_absolute_difference_as_percent_of_the_mean_size": 176.6, "mean_absolute_difference_in_changes_between_members_as_percent_of_their_mean_size": 30.4}}}, {"quantity": "the level (−1/−2) over the valence edge, in eV", "methods_and_checks": ["Plane-wave PAW DFT in our DFT code, in periodic amorphous cells of about 72 metal atoms that a learned potential quenched and r²SCAN relaxed. r²SCAN found the structures, and the hybrids are single points there. DD-PBE0 has 1/ε∞ of exact exchange, and HISS is a double range-separated hybrid. Each site is an O that was chosen at random, apart from its cell's others. \"HSE06, relaxed\" is no single point, but has each structure converged again in HSE06. At each charge DFT relaxed starting structures about the site. Where a first round of those gave a form of the wanted sort, with an even number of electrons, a learned potential proposed more. The lowest form of that sort was taken, which needn't be the lowest in the cell. Where hops were searched, it then settled, step by step, into any lower minimum that it reaches with its charge kept, either over less than 0.2 eV or, if that minimum is no hop away, by a way no higher than its lowest hop. The film wasn't annealed about it. At −2 the added O is an oxide ion like the rest, and is taken to be the one that is left over when all O are matched to the perfect film's sites by the least movement. At 0 two O are bonded, as a peroxide. The first starts lay within about 3.5 Å of the chosen O, and were followed wherever they relaxed to. The charge −1, which has one hole within 4.2 Å of the added O, was searched from their forms. A single hole counts as trapped if two atoms have at least 0.45 of its spin in r²SCAN, by Hirshfeld's moments. r²SCAN tends to spread a hole, and to distort the film too little about it. It may find none where a hybrid would, and the hybrids' single points may bind one too weakly. That, or a missed form, would make the correlation energy U too low. So a hole was also relaxed in HSE06 directly, with the metals pushed back from one O near the defect, and the spin set there. It began from r²SCAN's lowest minimum, or from the form with no hole, and r²SCAN's starts may include its result. In \"HSE06, relaxed\", levels and comparisons between sites take the lower of the two forms, unless that hole went over 4.2 Å away. Where it's over 0.1 eV the lower, those comparisons leave out the other methods' values that involve this charge, as a film's means always do. They leave out those values in every method where HSE06's hole didn't stay at the defect, and r²SCAN's lies over 0.2 eV above one that spread or went elsewhere. A formation energy has the Fermi level at the same method's conduction edge, counts O from ½O₂ at rest, and has Kumagai and Oba's correction for a charge's images. A level (q/q′) is the Fermi level at which those charges' lowest forms tie. Unless they say otherwise, levels are counted from the same method's conduction edge in the perfect cell, with its atoms at rest, so a positive one is in the band. The valence edge is that cell's highest filled level, and a level under it means that the holes would rather be in the band. Two charges' forms may lie at different places, and what is calculated from both then includes the energy of that move. A site that has no such form, as one that traps nothing, has no value. At 30 sites of ten such defects in three compositions, r²SCAN's search was repeated with up to twice the starts and other random shakes. Of their 55 forms, 51 kept their energy within 0.05 eV. The other four differed by 0.3 to 0.5 eV (20 to 35% of r²SCAN's mean gap), two each way, so a search can miss a lower form. In cells four times as large, relaxed again in r²SCAN at the lower cutoff and with no new search, 55 formation energies moved by 0.13 eV, and 39 levels by 0.12 (root mean squares; both about 9% of that gap). Those of charged added O, of two holes and of two trapped electrons moved by up to 0.5. At the same structures, 16 r²SCAN levels differed in VASP by 0.04 eV, and 47 formation energies by 0.08 (root mean squares; 3 and 6% of that gap). From each method's conduction edge, 27 two-electron levels of added O, and of N, F or Cl in an O's place, lay on average 0.60 eV higher in r²SCAN than in the RPA with G₀W₀'s edge, and 0.42 higher in HSE06 (20 and 14% of G₀W₀'s gap). DD-PBE0's and HISS's differed from the RPA's by 2 and 4% of it (root mean squares). No energy or level of this defect in an amorphous film was compared with a measurement, so those and their trends with composition are unchecked. We found no sound measured energy of a peroxide of In, Ga or Zn. In crystals, the enthalpies of making Li₂O₂, SrO₂ and BaO₂ from their metals' oxides and O₂ were compared with measured ones, at 298 K and with r²SCAN's harmonic modes. HSE06's were too high by 0.29 eV for each added O (a root mean square; 49% of their size), which misses our bar of 0.2 eV, DD-PBE0's by 49%, HISS's by 41% and r²SCAN's by 27%. HSE06's changes between metals were off by 17% of the measured changes, within our bar of 50%. HSE06's gap of amorphous InGaZnO₄ is 21% under measured ones, and DD-PBE0's and HISS's are 8 to 9% over."], "members": [{"member": "cell 1, site 129", "r²SCAN": 0.41, "HSE06": 0.95, "DD-PBE0": 1.32, "HISS": 1.23, "HSE06, relaxed": 1.06}, {"member": "cell 1, site 89", "note": "A form of it settled lower while its hops were searched.", "r²SCAN": 0.26, "HSE06": 0.75, "DD-PBE0": 1.13, "HISS": 1.05, "HSE06, relaxed": 0.83}, {"member": "cell 2, site 130", "note": "Its charges' forms lie 2.7 Å apart.", "r²SCAN": 0.41, "HSE06": 1.19, "DD-PBE0": 1.58, "HISS": 1.63, "HSE06, relaxed": 1.22}, {"member": "cell 2, site 141", "note": "A form of it settled lower while its hops were searched.", "r²SCAN": 0.52, "HSE06": 1.34, "DD-PBE0": 1.73, "HISS": 1.78, "HSE06, relaxed": 1.38}, {"member": "cell 3, site 134", "note": "A form of it settled lower while its hops were searched.", "r²SCAN": 0.3, "HSE06": 1.02, "DD-PBE0": 1.41, "HISS": 1.47, "HSE06, relaxed": 1.08}, {"member": "cell 3, site 77", "r²SCAN": 0.36, "HSE06": 1.01, "DD-PBE0": 1.39, "HISS": 1.34, "HSE06, relaxed": 1.09}, {"member": "cell 4, site 100", "note": "Its charges' forms lie 2.8 Å apart. A form of it settled lower while its hops were searched.", "r²SCAN": 0.44, "HSE06": 1.17, "DD-PBE0": 1.56, "HISS": 1.57, "HSE06, relaxed": 1.28}, {"member": "cell 4, site 120", "note": "A form of it settled lower while its hops were searched.", "r²SCAN": 0.35, "HSE06": 1.07, "DD-PBE0": 1.46, "HISS": 1.45, "HSE06, relaxed": 1.11}, {"member": "cell 5, site 138", "note": "Its charges' forms lie 3.3 Å apart.", "r²SCAN": 0.19, "HSE06": 1.09, "DD-PBE0": 1.46, "HISS": 1.36, "HSE06, relaxed": 1.09}, {"member": "cell 5, site 72", "note": "Its charges' forms lie 2.8 Å apart.", "r²SCAN": -0.35, "HSE06": 0.47, "DD-PBE0": 0.86, "HISS": 0.88, "HSE06, relaxed": 0.59}, {"member": "cell 6, site 104", "note": "Its charges' forms lie 3.0 Å apart.", "r²SCAN": 0.44, "HSE06": 1.17, "DD-PBE0": 1.56, "HISS": 1.62}, {"member": "cell 6, site 146", "note": "Its charges' forms lie 3.0 Å apart.", "r²SCAN": 0.44, "HSE06": 1.17, "DD-PBE0": 1.56, "HISS": 1.62}, {"member": "cell 7, site 129", "r²SCAN": 0.1, "HSE06": 0.79, "DD-PBE0": 1.18, "HISS": 1.11, "HSE06, relaxed": 0.81}, {"member": "cell 7, site 131", "note": "Its charges' forms lie 5.1 Å apart.", "r²SCAN": 0.29, "HSE06": 1.13, "DD-PBE0": 1.52, "HSE06, relaxed": 1.15}]}, {"quantity": "the correlation energy U, which is the second electron's level less the first's, in eV", "methods_and_checks": ["Plane-wave PAW DFT in our DFT code, in periodic amorphous cells of about 72 metal atoms that a learned potential quenched and r²SCAN relaxed. r²SCAN found the structures, and the hybrids are single points there. DD-PBE0 has 1/ε∞ of exact exchange, and HISS is a double range-separated hybrid. Each site is an O that was chosen at random, apart from its cell's others. \"HSE06, relaxed\" is no single point, but has each structure converged again in HSE06. At each charge DFT relaxed starting structures about the site. Where a first round of those gave a form of the wanted sort, with an even number of electrons, a learned potential proposed more. The lowest form of that sort was taken, which needn't be the lowest in the cell. Where hops were searched, it then settled, step by step, into any lower minimum that it reaches with its charge kept, either over less than 0.2 eV or, if that minimum is no hop away, by a way no higher than its lowest hop. The film wasn't annealed about it. At −2 the added O is an oxide ion like the rest, and is taken to be the one that is left over when all O are matched to the perfect film's sites by the least movement. At 0 two O are bonded, as a peroxide. The first starts lay within about 3.5 Å of the chosen O, and were followed wherever they relaxed to. The charge −1, which has one hole within 4.2 Å of the added O, was searched from their forms. A single hole counts as trapped if two atoms have at least 0.45 of its spin in r²SCAN, by Hirshfeld's moments. r²SCAN tends to spread a hole, and to distort the film too little about it. It may find none where a hybrid would, and the hybrids' single points may bind one too weakly. That, or a missed form, would make the correlation energy U too low. So a hole was also relaxed in HSE06 directly, with the metals pushed back from one O near the defect, and the spin set there. It began from r²SCAN's lowest minimum, or from the form with no hole, and r²SCAN's starts may include its result. In \"HSE06, relaxed\", levels and comparisons between sites take the lower of the two forms, unless that hole went over 4.2 Å away. Where it's over 0.1 eV the lower, those comparisons leave out the other methods' values that involve this charge, as a film's means always do. They leave out those values in every method where HSE06's hole didn't stay at the defect, and r²SCAN's lies over 0.2 eV above one that spread or went elsewhere. A formation energy has the Fermi level at the same method's conduction edge, counts O from ½O₂ at rest, and has Kumagai and Oba's correction for a charge's images. A level (q/q′) is the Fermi level at which those charges' lowest forms tie. Unless they say otherwise, levels are counted from the same method's conduction edge in the perfect cell, with its atoms at rest, so a positive one is in the band. The valence edge is that cell's highest filled level, and a level under it means that the holes would rather be in the band. Two charges' forms may lie at different places, and what is calculated from both then includes the energy of that move. A site that has no such form, as one that traps nothing, has no value. At 30 sites of ten such defects in three compositions, r²SCAN's search was repeated with up to twice the starts and other random shakes. Of their 55 forms, 51 kept their energy within 0.05 eV. The other four differed by 0.3 to 0.5 eV (20 to 35% of r²SCAN's mean gap), two each way, so a search can miss a lower form. In cells four times as large, relaxed again in r²SCAN at the lower cutoff and with no new search, 55 formation energies moved by 0.13 eV, and 39 levels by 0.12 (root mean squares; both about 9% of that gap). Those of charged added O, of two holes and of two trapped electrons moved by up to 0.5. At the same structures, 16 r²SCAN levels differed in VASP by 0.04 eV, and 47 formation energies by 0.08 (root mean squares; 3 and 6% of that gap). From each method's conduction edge, 27 two-electron levels of added O, and of N, F or Cl in an O's place, lay on average 0.60 eV higher in r²SCAN than in the RPA with G₀W₀'s edge, and 0.42 higher in HSE06 (20 and 14% of G₀W₀'s gap). DD-PBE0's and HISS's differed from the RPA's by 2 and 4% of it (root mean squares). No energy or level of this defect in an amorphous film was compared with a measurement, so those and their trends with composition are unchecked. We found no sound measured energy of a peroxide of In, Ga or Zn. In crystals, the enthalpies of making Li₂O₂, SrO₂ and BaO₂ from their metals' oxides and O₂ were compared with measured ones, at 298 K and with r²SCAN's harmonic modes. HSE06's were too high by 0.29 eV for each added O (a root mean square; 49% of their size), which misses our bar of 0.2 eV, DD-PBE0's by 49%, HISS's by 41% and r²SCAN's by 27%. HSE06's changes between metals were off by 17% of the measured changes, within our bar of 50%. HSE06's gap of amorphous InGaZnO₄ is 21% under measured ones, and DD-PBE0's and HISS's are 8 to 9% over."], "members": [{"member": "cell 1, site 129", "note": "Its charges' forms lie up to 2.3 Å apart.", "r²SCAN": -0.81, "HSE06": -1.6, "DD-PBE0": -1.64, "HISS": -1.88, "HSE06, relaxed": -1.45}, {"member": "cell 1, site 89", "note": "Its charges' forms lie up to 3.5 Å apart. A form of it settled lower while its hops were searched.", "r²SCAN": -0.6, "HSE06": -1.53, "DD-PBE0": -1.57, "HISS": -1.88, "HSE06, relaxed": -1.42}, {"member": "cell 2, site 130", "note": "Its charges' forms lie up to 4.0 Å apart.", "r²SCAN": 0.05, "HSE06": -0.2, "DD-PBE0": -0.19, "HISS": -0.02, "HSE06, relaxed": -0.2}, {"member": "cell 2, site 141", "note": "Its charges' forms lie up to 2.3 Å apart. A form of it settled lower while its hops were searched.", "r²SCAN": -0.12, "HSE06": -0.53, "DD-PBE0": -0.53, "HISS": -0.58, "HSE06, relaxed": -0.51}, {"member": "cell 3, site 134", "note": "Its charges' forms lie up to 6.7 Å apart. A form of it settled lower while its hops were searched.", "r²SCAN": -0.45, "HSE06": -1.05, "DD-PBE0": -1.06, "HISS": -1.21, "HSE06, relaxed": -0.99}, {"member": "cell 3, site 77", "note": "Its charges' forms lie up to 5.2 Å apart.", "r²SCAN": -0.19, "HSE06": -0.78, "DD-PBE0": -0.8, "HISS": -1.0, "HSE06, relaxed": -0.67}, {"member": "cell 4, site 100", "note": "Its charges' forms lie up to 9.1 Å apart. A form of it settled lower while its hops were searched.", "r²SCAN": -0.42, "HSE06": -1.03, "DD-PBE0": -1.05, "HISS": -1.35, "HSE06, relaxed": -0.87}, {"member": "cell 4, site 120", "note": "Its charges' forms lie up to 3.0 Å apart. A form of it settled lower while its hops were searched.", "r²SCAN": -0.45, "HSE06": -1.06, "DD-PBE0": -1.07, "HISS": -1.37, "HSE06, relaxed": -1.02}, {"member": "cell 5, site 138", "note": "Its charges' forms lie up to 3.3 Å apart.", "r²SCAN": -0.6, "HSE06": -0.86, "DD-PBE0": -0.88, "HISS": -1.11, "HSE06, relaxed": -0.88}, {"member": "cell 5, site 72", "note": "Its charges' forms lie up to 2.8 Å apart.", "r²SCAN": -1.65, "HSE06": -2.0, "DD-PBE0": -2.02, "HISS": -2.11, "HSE06, relaxed": -1.81}, {"member": "cell 6, site 104", "note": "Its charges' forms lie up to 4.9 Å apart.", "r²SCAN": 0.04, "HSE06": -0.51, "DD-PBE0": -0.52, "HISS": -0.66, "HSE06, relaxed": -0.48}, {"member": "cell 6, site 146", "note": "Its charges' forms lie up to 4.1 Å apart.", "r²SCAN": 0.25, "HSE06": -0.29, "DD-PBE0": -0.3, "HISS": -0.4, "HSE06, relaxed": -0.26}, {"member": "cell 7, site 129", "note": "Its charges' forms lie up to 5.0 Å apart.", "r²SCAN": -0.58, "HSE06": -1.07, "DD-PBE0": -1.08, "HISS": -1.44, "HSE06, relaxed": -1.05}, {"member": "cell 7, site 131", "note": "Its charges' forms lie up to 5.1 Å apart.", "r²SCAN": -0.17, "HSE06": -0.48, "DD-PBE0": -0.48, "HSE06, relaxed": -0.48}]}, {"quantity": "the formation energy at charge 0, in eV", "methods_and_checks": ["Plane-wave PAW DFT in our DFT code, in periodic amorphous cells of about 72 metal atoms that a learned potential quenched and r²SCAN relaxed. r²SCAN found the structures, and the hybrids are single points there. DD-PBE0 has 1/ε∞ of exact exchange, and HISS is a double range-separated hybrid. Each site is an O that was chosen at random, apart from its cell's others. \"HSE06, relaxed\" is no single point, but has each structure converged again in HSE06. At each charge DFT relaxed starting structures about the site. Where a first round of those gave a form of the wanted sort, with an even number of electrons, a learned potential proposed more. The lowest form of that sort was taken, which needn't be the lowest in the cell. Where hops were searched, it then settled, step by step, into any lower minimum that it reaches with its charge kept, either over less than 0.2 eV or, if that minimum is no hop away, by a way no higher than its lowest hop. The film wasn't annealed about it. At −2 the added O is an oxide ion like the rest, and is taken to be the one that is left over when all O are matched to the perfect film's sites by the least movement. At 0 two O are bonded, as a peroxide. The first starts lay within about 3.5 Å of the chosen O, and were followed wherever they relaxed to. The charge −1, which has one hole within 4.2 Å of the added O, was searched from their forms. A single hole counts as trapped if two atoms have at least 0.45 of its spin in r²SCAN, by Hirshfeld's moments. r²SCAN tends to spread a hole, and to distort the film too little about it. It may find none where a hybrid would, and the hybrids' single points may bind one too weakly. That, or a missed form, would make the correlation energy U too low. So a hole was also relaxed in HSE06 directly, with the metals pushed back from one O near the defect, and the spin set there. It began from r²SCAN's lowest minimum, or from the form with no hole, and r²SCAN's starts may include its result. In \"HSE06, relaxed\", levels and comparisons between sites take the lower of the two forms, unless that hole went over 4.2 Å away. Where it's over 0.1 eV the lower, those comparisons leave out the other methods' values that involve this charge, as a film's means always do. They leave out those values in every method where HSE06's hole didn't stay at the defect, and r²SCAN's lies over 0.2 eV above one that spread or went elsewhere. A formation energy has the Fermi level at the same method's conduction edge, counts O from ½O₂ at rest, and has Kumagai and Oba's correction for a charge's images. A level (q/q′) is the Fermi level at which those charges' lowest forms tie. Unless they say otherwise, levels are counted from the same method's conduction edge in the perfect cell, with its atoms at rest, so a positive one is in the band. The valence edge is that cell's highest filled level, and a level under it means that the holes would rather be in the band. Two charges' forms may lie at different places, and what is calculated from both then includes the energy of that move. A site that has no such form, as one that traps nothing, has no value. At 30 sites of ten such defects in three compositions, r²SCAN's search was repeated with up to twice the starts and other random shakes. Of their 55 forms, 51 kept their energy within 0.05 eV. The other four differed by 0.3 to 0.5 eV (20 to 35% of r²SCAN's mean gap), two each way, so a search can miss a lower form. In cells four times as large, relaxed again in r²SCAN at the lower cutoff and with no new search, 55 formation energies moved by 0.13 eV, and 39 levels by 0.12 (root mean squares; both about 9% of that gap). Those of charged added O, of two holes and of two trapped electrons moved by up to 0.5. At the same structures, 16 r²SCAN levels differed in VASP by 0.04 eV, and 47 formation energies by 0.08 (root mean squares; 3 and 6% of that gap). From each method's conduction edge, 27 two-electron levels of added O, and of N, F or Cl in an O's place, lay on average 0.60 eV higher in r²SCAN than in the RPA with G₀W₀'s edge, and 0.42 higher in HSE06 (20 and 14% of G₀W₀'s gap). DD-PBE0's and HISS's differed from the RPA's by 2 and 4% of it (root mean squares). No energy or level of this defect in an amorphous film was compared with a measurement, so those and their trends with composition are unchecked. We found no sound measured energy of a peroxide of In, Ga or Zn. In crystals, the enthalpies of making Li₂O₂, SrO₂ and BaO₂ from their metals' oxides and O₂ were compared with measured ones, at 298 K and with r²SCAN's harmonic modes. HSE06's were too high by 0.29 eV for each added O (a root mean square; 49% of their size), which misses our bar of 0.2 eV, DD-PBE0's by 49%, HISS's by 41% and r²SCAN's by 27%. HSE06's changes between metals were off by 17% of the measured changes, within our bar of 50%. HSE06's gap of amorphous InGaZnO₄ is 21% under measured ones, and DD-PBE0's and HISS's are 8 to 9% over."], "members": [{"member": "cell 1, site 129", "r²SCAN": 0.4, "HSE06": 0.56, "DD-PBE0": 0.55, "HISS": 0.41, "HSE06, relaxed": 0.55}, {"member": "cell 1, site 89", "r²SCAN": 0.64, "HSE06": 0.81, "DD-PBE0": 0.8, "HISS": 0.68, "HSE06, relaxed": 0.79}, {"member": "cell 2, site 130", "r²SCAN": 0.58, "HSE06": 0.82, "DD-PBE0": 0.81, "HISS": 0.74, "HSE06, relaxed": 0.8}, {"member": "cell 2, site 141", "r²SCAN": 0.71, "HSE06": 0.9, "DD-PBE0": 0.89, "HISS": 0.79, "HSE06, relaxed": 0.89}, {"member": "cell 3, site 134", "r²SCAN": 0.49, "HSE06": 0.66, "DD-PBE0": 0.65, "HISS": 0.51, "HSE06, relaxed": 0.65}, {"member": "cell 3, site 77", "r²SCAN": 0.67, "HSE06": 0.89, "DD-PBE0": 0.88, "HISS": 0.82, "HSE06, relaxed": 0.89}, {"member": "cell 4, site 100", "note": "A form of it settled lower while its hops were searched.", "r²SCAN": 0.58, "HSE06": 0.74, "DD-PBE0": 0.73, "HISS": 0.55, "HSE06, relaxed": 0.72}, {"member": "cell 4, site 120", "r²SCAN": 0.67, "HSE06": 0.81, "DD-PBE0": 0.8, "HISS": 0.64, "HSE06, relaxed": 0.8}, {"member": "cell 5, site 138", "r²SCAN": 0.78, "HSE06": 0.95, "DD-PBE0": 0.94, "HISS": 0.8, "HSE06, relaxed": 0.93}, {"member": "cell 5, site 72", "r²SCAN": 0.61, "HSE06": 0.76, "DD-PBE0": 0.75, "HISS": 0.61, "HSE06, relaxed": 0.75}, {"member": "cell 6, site 104", "r²SCAN": 0.54, "HSE06": 0.7, "DD-PBE0": 0.7, "HISS": 0.62, "HSE06, relaxed": 0.69}, {"member": "cell 6, site 146", "r²SCAN": 0.74, "HSE06": 0.93, "DD-PBE0": 0.92, "HISS": 0.87, "HSE06, relaxed": 0.91}, {"member": "cell 7, site 129", "r²SCAN": 0.78, "HSE06": 1.01, "DD-PBE0": 1.0, "HISS": 0.93, "HSE06, relaxed": 1.0}, {"member": "cell 7, site 131", "r²SCAN": 0.85, "HSE06": 1.01, "DD-PBE0": 1.0, "HISS": 0.86, "HSE06, relaxed": 1.0}], "agreement": {"margin": 0.05, "all methods": {"on_each_member's_sign": {"agree": 14, "disagree": 0}, "on_each_pair's_order": {"agree": 62, "disagree": 3, "too_close_to_tell": 26}}, "HSE06 against r²SCAN": {"on_each_member's_sign": {"agree": 14, "disagree": 0}, "on_each_pair's_order": {"agree": 69, "disagree": 0, "too_close_to_tell": 22}, "mean_difference": 0.179, "mean_absolute_difference_as_percent_of_the_mean_size": 27.8, "mean_absolute_difference_in_changes_between_members_as_percent_of_their_mean_size": 23.6}, "DD-PBE0 against r²SCAN": {"on_each_member's_sign": {"agree": 14, "disagree": 0}, "on_each_pair's_order": {"agree": 68, "disagree": 0, "too_close_to_tell": 23}, "mean_difference": 0.17, "mean_absolute_difference_as_percent_of_the_mean_size": 26.3, "mean_absolute_difference_in_changes_between_members_as_percent_of_their_mean_size": 23.4}, "HISS against r²SCAN": {"on_each_member's_sign": {"agree": 14, "disagree": 0}, "on_each_pair's_order": {"agree": 62, "disagree": 3, "too_close_to_tell": 26}, "mean_difference": 0.0564, "mean_absolute_difference_as_percent_of_the_mean_size": 10.1, "mean_absolute_difference_in_changes_between_members_as_percent_of_their_mean_size": 54.6}, "HSE06, relaxed against r²SCAN": {"on_each_member's_sign": {"agree": 14, "disagree": 0}, "on_each_pair's_order": {"agree": 68, "disagree": 0, "too_close_to_tell": 23}, "mean_difference": 0.166, "mean_absolute_difference_as_percent_of_the_mean_size": 25.8, "mean_absolute_difference_in_changes_between_members_as_percent_of_their_mean_size": 23.6}}}, {"quantity": "the formation energy at charge −1, in eV", "methods_and_checks": ["Plane-wave PAW DFT in our DFT code, in periodic amorphous cells of about 72 metal atoms that a learned potential quenched and r²SCAN relaxed. r²SCAN found the structures, and the hybrids are single points there. DD-PBE0 has 1/ε∞ of exact exchange, and HISS is a double range-separated hybrid. Each site is an O that was chosen at random, apart from its cell's others. \"HSE06, relaxed\" is no single point, but has each structure converged again in HSE06. At each charge DFT relaxed starting structures about the site. Where a first round of those gave a form of the wanted sort, with an even number of electrons, a learned potential proposed more. The lowest form of that sort was taken, which needn't be the lowest in the cell. Where hops were searched, it then settled, step by step, into any lower minimum that it reaches with its charge kept, either over less than 0.2 eV or, if that minimum is no hop away, by a way no higher than its lowest hop. The film wasn't annealed about it. At −2 the added O is an oxide ion like the rest, and is taken to be the one that is left over when all O are matched to the perfect film's sites by the least movement. At 0 two O are bonded, as a peroxide. The first starts lay within about 3.5 Å of the chosen O, and were followed wherever they relaxed to. The charge −1, which has one hole within 4.2 Å of the added O, was searched from their forms. A single hole counts as trapped if two atoms have at least 0.45 of its spin in r²SCAN, by Hirshfeld's moments. r²SCAN tends to spread a hole, and to distort the film too little about it. It may find none where a hybrid would, and the hybrids' single points may bind one too weakly. That, or a missed form, would make the correlation energy U too low. So a hole was also relaxed in HSE06 directly, with the metals pushed back from one O near the defect, and the spin set there. It began from r²SCAN's lowest minimum, or from the form with no hole, and r²SCAN's starts may include its result. In \"HSE06, relaxed\", levels and comparisons between sites take the lower of the two forms, unless that hole went over 4.2 Å away. Where it's over 0.1 eV the lower, those comparisons leave out the other methods' values that involve this charge, as a film's means always do. They leave out those values in every method where HSE06's hole didn't stay at the defect, and r²SCAN's lies over 0.2 eV above one that spread or went elsewhere. A formation energy has the Fermi level at the same method's conduction edge, counts O from ½O₂ at rest, and has Kumagai and Oba's correction for a charge's images. A level (q/q′) is the Fermi level at which those charges' lowest forms tie. Unless they say otherwise, levels are counted from the same method's conduction edge in the perfect cell, with its atoms at rest, so a positive one is in the band. The valence edge is that cell's highest filled level, and a level under it means that the holes would rather be in the band. Two charges' forms may lie at different places, and what is calculated from both then includes the energy of that move. A site that has no such form, as one that traps nothing, has no value. At 30 sites of ten such defects in three compositions, r²SCAN's search was repeated with up to twice the starts and other random shakes. Of their 55 forms, 51 kept their energy within 0.05 eV. The other four differed by 0.3 to 0.5 eV (20 to 35% of r²SCAN's mean gap), two each way, so a search can miss a lower form. In cells four times as large, relaxed again in r²SCAN at the lower cutoff and with no new search, 55 formation energies moved by 0.13 eV, and 39 levels by 0.12 (root mean squares; both about 9% of that gap). Those of charged added O, of two holes and of two trapped electrons moved by up to 0.5. At the same structures, 16 r²SCAN levels differed in VASP by 0.04 eV, and 47 formation energies by 0.08 (root mean squares; 3 and 6% of that gap). From each method's conduction edge, 27 two-electron levels of added O, and of N, F or Cl in an O's place, lay on average 0.60 eV higher in r²SCAN than in the RPA with G₀W₀'s edge, and 0.42 higher in HSE06 (20 and 14% of G₀W₀'s gap). DD-PBE0's and HISS's differed from the RPA's by 2 and 4% of it (root mean squares). No energy or level of this defect in an amorphous film was compared with a measurement, so those and their trends with composition are unchecked. We found no sound measured energy of a peroxide of In, Ga or Zn. In crystals, the enthalpies of making Li₂O₂, SrO₂ and BaO₂ from their metals' oxides and O₂ were compared with measured ones, at 298 K and with r²SCAN's harmonic modes. HSE06's were too high by 0.29 eV for each added O (a root mean square; 49% of their size), which misses our bar of 0.2 eV, DD-PBE0's by 49%, HISS's by 41% and r²SCAN's by 27%. HSE06's changes between metals were off by 17% of the measured changes, within our bar of 50%. HSE06's gap of amorphous InGaZnO₄ is 21% under measured ones, and DD-PBE0's and HISS's are 8 to 9% over."], "members": [{"member": "cell 1, site 129", "note": "Its own metals are In2Zn2.", "r²SCAN": 0.67, "HSE06": 1.04, "DD-PBE0": 0.74, "HISS": 0.56, "HSE06, relaxed": 0.94}, {"member": "cell 1, site 89", "note": "Its own metals are Zn4.", "r²SCAN": 0.55, "HSE06": 1.02, "DD-PBE0": 0.72, "HISS": 0.65, "HSE06, relaxed": 0.93}, {"member": "cell 2, site 130", "note": "Its own metals are InZn3.", "r²SCAN": 0.07, "HSE06": 0.23, "DD-PBE0": -0.09, "HISS": -0.48, "HSE06, relaxed": 0.2}, {"member": "cell 2, site 141", "note": "Its own metals are InZn2.", "r²SCAN": 0.49, "HSE06": 0.79, "DD-PBE0": 0.47, "HISS": 0.29, "HSE06, relaxed": 0.75}, {"member": "cell 3, site 134", "note": "Its own metals are Zn3.", "r²SCAN": 0.28, "HSE06": 0.65, "DD-PBE0": 0.33, "HISS": 0.25, "HSE06, relaxed": 0.59}, {"member": "cell 3, site 77", "note": "Its own metals are Zn4.", "r²SCAN": 0.25, "HSE06": 0.61, "DD-PBE0": 0.29, "HISS": 0.22, "HSE06, relaxed": 0.52}, {"member": "cell 4, site 100", "note": "Its own metals are In2Zn2.", "r²SCAN": 0.43, "HSE06": 0.8, "DD-PBE0": 0.48, "HISS": 0.44, "HSE06, relaxed": 0.68}, {"member": "cell 4, site 120", "note": "Its own metals are InZn2.", "r²SCAN": 0.45, "HSE06": 0.8, "DD-PBE0": 0.48, "HISS": 0.42, "HSE06, relaxed": 0.75}, {"member": "cell 5, site 138", "note": "Its own metals are InZn2.", "r²SCAN": 0.56, "HSE06": 0.76, "DD-PBE0": 0.44, "HISS": 0.26, "HSE06, relaxed": 0.73}, {"member": "cell 5, site 72", "note": "Its own metals are Zn4.", "r²SCAN": 0.91, "HSE06": 1.1, "DD-PBE0": 0.78, "HISS": 0.58}, {"member": "cell 6, site 104", "note": "Its own metals are Zn3.", "r²SCAN": -0.01, "HSE06": 0.31, "DD-PBE0": -0.01, "HISS": -0.07, "HSE06, relaxed": 0.26}, {"member": "cell 6, site 146", "note": "Its own metals are Zn3.", "r²SCAN": -0.01, "HSE06": 0.31, "DD-PBE0": -0.01, "HISS": -0.07, "HSE06, relaxed": 0.26}, {"member": "cell 7, site 129", "note": "Its own metals are In2Zn.", "r²SCAN": 0.63, "HSE06": 0.92, "DD-PBE0": 0.61, "HISS": 0.67, "HSE06, relaxed": 0.88}, {"member": "cell 7, site 131", "note": "Its own metals are InZn3.", "r²SCAN": 0.47, "HSE06": 0.68, "DD-PBE0": 0.37, "HISS": 0.22, "HSE06, relaxed": 0.64}]}, {"quantity": "the formation energy at charge −2, in eV", "methods_and_checks": ["Plane-wave PAW DFT in our DFT code, in periodic amorphous cells of about 72 metal atoms that a learned potential quenched and r²SCAN relaxed. r²SCAN found the structures, and the hybrids are single points there. DD-PBE0 has 1/ε∞ of exact exchange, and HISS is a double range-separated hybrid. Each site is an O that was chosen at random, apart from its cell's others. \"HSE06, relaxed\" is no single point, but has each structure converged again in HSE06. At each charge DFT relaxed starting structures about the site. Where a first round of those gave a form of the wanted sort, with an even number of electrons, a learned potential proposed more. The lowest form of that sort was taken, which needn't be the lowest in the cell. Where hops were searched, it then settled, step by step, into any lower minimum that it reaches with its charge kept, either over less than 0.2 eV or, if that minimum is no hop away, by a way no higher than its lowest hop. The film wasn't annealed about it. At −2 the added O is an oxide ion like the rest, and is taken to be the one that is left over when all O are matched to the perfect film's sites by the least movement. At 0 two O are bonded, as a peroxide. The first starts lay within about 3.5 Å of the chosen O, and were followed wherever they relaxed to. The charge −1, which has one hole within 4.2 Å of the added O, was searched from their forms. A single hole counts as trapped if two atoms have at least 0.45 of its spin in r²SCAN, by Hirshfeld's moments. r²SCAN tends to spread a hole, and to distort the film too little about it. It may find none where a hybrid would, and the hybrids' single points may bind one too weakly. That, or a missed form, would make the correlation energy U too low. So a hole was also relaxed in HSE06 directly, with the metals pushed back from one O near the defect, and the spin set there. It began from r²SCAN's lowest minimum, or from the form with no hole, and r²SCAN's starts may include its result. In \"HSE06, relaxed\", levels and comparisons between sites take the lower of the two forms, unless that hole went over 4.2 Å away. Where it's over 0.1 eV the lower, those comparisons leave out the other methods' values that involve this charge, as a film's means always do. They leave out those values in every method where HSE06's hole didn't stay at the defect, and r²SCAN's lies over 0.2 eV above one that spread or went elsewhere. A formation energy has the Fermi level at the same method's conduction edge, counts O from ½O₂ at rest, and has Kumagai and Oba's correction for a charge's images. A level (q/q′) is the Fermi level at which those charges' lowest forms tie. Unless they say otherwise, levels are counted from the same method's conduction edge in the perfect cell, with its atoms at rest, so a positive one is in the band. The valence edge is that cell's highest filled level, and a level under it means that the holes would rather be in the band. Two charges' forms may lie at different places, and what is calculated from both then includes the energy of that move. A site that has no such form, as one that traps nothing, has no value. At 30 sites of ten such defects in three compositions, r²SCAN's search was repeated with up to twice the starts and other random shakes. Of their 55 forms, 51 kept their energy within 0.05 eV. The other four differed by 0.3 to 0.5 eV (20 to 35% of r²SCAN's mean gap), two each way, so a search can miss a lower form. In cells four times as large, relaxed again in r²SCAN at the lower cutoff and with no new search, 55 formation energies moved by 0.13 eV, and 39 levels by 0.12 (root mean squares; both about 9% of that gap). Those of charged added O, of two holes and of two trapped electrons moved by up to 0.5. At the same structures, 16 r²SCAN levels differed in VASP by 0.04 eV, and 47 formation energies by 0.08 (root mean squares; 3 and 6% of that gap). From each method's conduction edge, 27 two-electron levels of added O, and of N, F or Cl in an O's place, lay on average 0.60 eV higher in r²SCAN than in the RPA with G₀W₀'s edge, and 0.42 higher in HSE06 (20 and 14% of G₀W₀'s gap). DD-PBE0's and HISS's differed from the RPA's by 2 and 4% of it (root mean squares). No energy or level of this defect in an amorphous film was compared with a measurement, so those and their trends with composition are unchecked. We found no sound measured energy of a peroxide of In, Ga or Zn. In crystals, the enthalpies of making Li₂O₂, SrO₂ and BaO₂ from their metals' oxides and O₂ were compared with measured ones, at 298 K and with r²SCAN's harmonic modes. HSE06's were too high by 0.29 eV for each added O (a root mean square; 49% of their size), which misses our bar of 0.2 eV, DD-PBE0's by 49%, HISS's by 41% and r²SCAN's by 27%. HSE06's changes between metals were off by 17% of the measured changes, within our bar of 50%. HSE06's gap of amorphous InGaZnO₄ is 21% under measured ones, and DD-PBE0's and HISS's are 8 to 9% over."], "members": [{"member": "cell 1, site 129", "note": "Its own metals are In2Zn2.", "r²SCAN": 0.12, "HSE06": -0.08, "DD-PBE0": -0.72, "HISS": -1.19, "HSE06, relaxed": -0.12}, {"member": "cell 1, site 89", "note": "Its own metals are Zn4. A form of it settled lower while its hops were searched.", "r²SCAN": -0.15, "HSE06": -0.29, "DD-PBE0": -0.93, "HISS": -1.27, "HSE06, relaxed": -0.36}, {"member": "cell 2, site 130", "note": "Its own metals are In2Zn2.", "r²SCAN": -0.39, "HSE06": -0.55, "DD-PBE0": -1.19, "HISS": -1.71, "HSE06, relaxed": -0.6}, {"member": "cell 2, site 141", "note": "Its own metals are InZn3. A form of it settled lower while its hops were searched.", "r²SCAN": 0.14, "HSE06": 0.15, "DD-PBE0": -0.49, "HISS": -0.79, "HSE06, relaxed": 0.11}, {"member": "cell 3, site 134", "note": "Its own metals are Zn4. A form of it settled lower while its hops were searched.", "r²SCAN": -0.39, "HSE06": -0.41, "DD-PBE0": -1.05, "HISS": -1.23, "HSE06, relaxed": -0.46}, {"member": "cell 3, site 77", "note": "Its own metals are Zn4.", "r²SCAN": -0.36, "HSE06": -0.46, "DD-PBE0": -1.1, "HISS": -1.38, "HSE06, relaxed": -0.51}, {"member": "cell 4, site 100", "note": "Its own metals are InZn2. A form of it settled lower while its hops were searched.", "r²SCAN": -0.14, "HSE06": -0.17, "DD-PBE0": -0.8, "HISS": -1.03, "HSE06, relaxed": -0.22}, {"member": "cell 4, site 120", "note": "Its own metals are InZn2. A form of it settled lower while its hops were searched.", "r²SCAN": -0.22, "HSE06": -0.27, "DD-PBE0": -0.91, "HISS": -1.17, "HSE06, relaxed": -0.32}, {"member": "cell 5, site 138", "note": "Its own metals are In3Zn.", "r²SCAN": -0.25, "HSE06": -0.28, "DD-PBE0": -0.94, "HISS": -1.4, "HSE06, relaxed": -0.35}, {"member": "cell 5, site 72", "note": "Its own metals are In2Zn2.", "r²SCAN": -0.45, "HSE06": -0.56, "HISS": -1.56, "HSE06, relaxed": -0.61}, {"member": "cell 6, site 104", "note": "Its own metals are Zn4.", "r²SCAN": -0.52, "HSE06": -0.6, "DD-PBE0": -1.23, "HISS": -1.41, "HSE06, relaxed": -0.65}, {"member": "cell 6, site 146", "note": "Its own metals are Zn4.", "r²SCAN": -0.52, "HSE06": -0.6, "DD-PBE0": -1.23, "HISS": -1.41, "HSE06, relaxed": -0.65}, {"member": "cell 7, site 129", "note": "Its own metals are In2Zn2.", "r²SCAN": -0.1, "HSE06": -0.22, "DD-PBE0": -0.85, "HISS": -1.03, "HSE06, relaxed": -0.29}, {"member": "cell 7, site 131", "note": "Its own metals are In2Zn2.", "r²SCAN": -0.08, "HSE06": -0.12, "DD-PBE0": -0.76, "HSE06, relaxed": -0.19}]}]}